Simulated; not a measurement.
{"formula": "Sc3IrGa2", "space_group": "P4/mmm", "property": "Bader charges", "method": {"name": "r²SCAN, with Bader's analysis of the density", "program": "our DFT code", "known_error": "In our tests on over 100 crystals, our DFT code's and VASP's mean charges of an element differed by 0.01 e in the median, and by about 0.3 e at most, in perchlorates, where our DFT code's match a calculation with all the electrons."}, "notes": ["Sites are numbered by element in the order of the structure's list, and are given only where an element's atoms differ by 0.05 e or more.", "A Bader charge is not an oxidation state: in a salt it's usually smaller, and in an alloy it also counts how the atoms share the space.", "Our own script averages the atoms' charges, and gives any maximum of the density on a bond between two like atoms of a non-metal or metalloid to those atoms.", "Electrons between the atoms, as in an electride, count as an atom's unless the density has a maximum there.", "The values leave out spin–orbit coupling."], "values": {"mean_charges_e": {"Sc": 1.49, "Ir": -1.95, "Ga": -1.26}, "charges_of_unlike_sites_e": {"Sc1": 1.38, "Sc2": 1.55}, "mean_basin_volumes_Å3": {"Sc": 11.1, "Ir": 26.1, "Ga": 24.1}}, "structure": {"cell": {"a": 3.308, "c": 9.836}, "sites": [["Sc", "1a", 0, 0, 0], ["Sc", "2g", 0, 0, 0.3438], ["Ir", "1d", 0.5, 0.5, 0.5], ["Ga", "2h", 0.5, 0.5, 0.172]], "relaxed_in": "r²SCAN", "starting_structure": "a calculated one from the Alexandria database"}, "ground_state": {"method": "r²SCAN", "program": "our DFT code", "energy_above_hull_meV_per_atom": 22, "magnetic_order": "none"}, "run_times": {"this_property": ["Our DFT code, r²SCAN single point with Bader charges (6 atoms, 864 k-points): 16 s on 4 vCPUs (AMD EPYC)."]}}